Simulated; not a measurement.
{"formula": "SmAg2Si2", "space_group": "I4/mmm", "property": "electron–phonon coupling and superconductivity", "method": {"name": "Harmonic phonons and their coupling to the electrons by linear response in r²SCAN, without spin–orbit coupling, and then the isotropic Eliashberg equations, with an assumed μ* of 0.13, the conventional value (arXiv:cond-mat/9604124), which we take at the phonons' root mean square energy", "program": "our DFT code", "known_error": "In our tests on 39 superconductors it gave 0.3 to 5.5 times the measured transition temperature, and typically 1.3 times, on 20 its λ was typically 1.5 times the value inferred from experiment, and a few metals that hardly superconduct, or don't, got transitions of up to 12 K, but no crystal in those tests has 4f moments."}, "notes": ["The mesh of phonons stands for a supercell 12 Å wide. The electrons' smearing of 0.4 eV, with which the phonons were calculated, can hide a weak charge-density wave. For the sums over the Fermi surface, the phonons and their coupling were interpolated onto a much denser mesh.", "The 4f moments of Sm, which would break the pairs and could remove any transition, are left out.", "A transition temperature of zero means that none was found down to 0.1 K.", "The remaining notes are on the crystal's structure and ground state.", "Sm is calculated as trivalent, with its 4f electrons held in the core, so their moment and levels are left out. Its PAW file is pslibrary's, regenerated with an added f projector that was set by agreement with VASP."], "values": {"electron_phonon_coupling_lambda": 0.2, "lambda_by_the_element_that_moves": {"Sm": 0.05, "Ag": 0.08, "Si": 0.07}, "three_lowest_branches_share_of_lambda_percent": 19, "most_strongly_coupled_share_of_the_zone_that_gives_half_of_lambda_percent": 39, "superconducting_temperature_without_4f_moments_K": 0.0, "superconducting_temperature_at_other_mu_star_without_4f_moments_K": {"0.10": 0, "0.16": 0}, "superconducting_temperature_anisotropic_without_4f_moments_K": 0.0, "sommerfeld_coefficient_with_phonon_enhancement_mJ_per_K2_per_mol_of_formula_units": 2.8, "states_of_both_spins_at_fermi_level_per_eV_per_atom": 0.19, "plasma_energy_eV": 4.4, "root_mean_square_fermi_speed_1e6_m_per_s": 0.85, "coupling_weighted_logarithmic_mean_phonon_energy_meV": 17, "coupling_weighted_root_mean_square_phonon_energy_meV": 23, "lambda_times_mean_square_phonon_energy_meV2": 110, "phonon_energy_below_which_half_of_lambda_lies_meV": 14, "highest_phonon_energy_meV": 58}, "structure": {"cell": {"a": 4.188, "c": 10.688}, "sites": [["Sm", "2a", 0, 0, 0], ["Ag", "4d", 0, 0.5, 0.25], ["Si", "4e", 0, 0, 0.3923]], "relaxed_in": "r²SCAN", "starting_structure": "a measured one from the Crystallography Open Database"}, "ground_state": {"method": "r²SCAN", "program": "our DFT code", "energy_above_hull_meV_per_atom": 0, "magnetic_order_without_4f_moments": "none"}, "notes_on_the_results": {"notes": ["With an eighth of the points on the mesh for the Fermi surface, λ comes out within 1%. The full mesh's density of states is within 3% of the converged one. The phonons' own mesh wasn't refined. At q = (0.5, 0, 0.5) in the reciprocal axes of the cell that is given, where a distortion would double the primitive cell, the phonons are merely interpolated, so an instability there could be missed."]}, "run_times": {"this_property": ["Our DFT code, r²SCAN single point, 2 runs (5 atoms): 5 s (128 k-points) and 10 s (972 k-points) on 4 vCPUs (AMD EPYC).", "Our DFT code, r²SCAN relaxation (5 atoms, 400 k-points, 4 steps): 9 s on 4 vCPUs (AMD EPYC).", "Our DFT code, r²SCAN DFPT electron–phonon coupling with its ground state, Boltzmann resistivity and Eliashberg equations (5 atoms, 432 k-points, 16-point q-mesh, 8,192-point fine k- and q-mesh): 41 min on 16 vCPUs (AMD EPYC).", "Together these used 11 vCPU-hours."]}}